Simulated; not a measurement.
{"fragment": "Sc(C2H5)Cl2", "formula": "ScC2H5Cl2", "face": "Al₃Sc(111)", "about": "Part of a network of reactions for the thermal atomic layer deposition of Al3Sc on itself. The slab was cut from the crystal at rev-vdW-DF2's lattice (a = 4.094 Å), and is 7.3 Å thick, with its lowest 50% of atoms held and Al and Sc outermost. In rev-vdW-DF2 it had the lowest surface energy of 9 endings of 5 low-index faces that aren't polar, each in its smallest cell, at chemical potentials midway between those of the film's equilibria with its two neighbouring solids. In rev-vdW-DF2's tests of this slab with Cl, CO and an adatom, a finer k-mesh than the energies' moved an energy of adsorption by up to 0.03 eV (2.3%), a wider cell (where the site was the same) by 0.04 eV (2.8%), and more held layers by 0.11 eV (7.6%), where the percentages are of those energies' mean size.", "method": "Plane-wave PAW DFT. rev-vdW-DF2 made the structures and vibrations, from starts that learned potentials proposed, and r²SCAN+rVV10, optB88-vdW and RPBE are single points on those structures. optB88-vdW is close kin to rev-vdW-DF2, so their agreement shows little, and RPBE has no dispersion, so it binds large fragments too weakly. A star marks what is adsorbed. Each fragment is alone in its cell on a clean face, where a film that grows is crowded and rough. Energies are electronic, with no zero-point energy unless they say so. The slab is Al48Sc16, with its lowest 32 atoms held, in a cell of 1.16 nm² by 25 Å, with a dipole correction. Its k-mesh is 2×2 shifted for structures and 3×3 shifted for energies, which are extrapolated from a Gaussian smearing of 0.2 eV. Each energy had a search for lower electronic states. rev-vdW-DF2's also tested for a magnet, and the other methods have spin only where it found one. Free molecules and solids were relaxed in rev-vdW-DF2 too, in cells and meshes of their own, and each method has one cutoff for them and the slab. Atoms count as bonded within 1.22 times the sum of their covalent radii plus 0.1 Å, and hollows of different stacking aren't told apart. Wavenumbers are with the slab held still, so by the reduced mass the stretch of a bond to one of its atoms is too low, by up to about half where that atom is much the lighter.", "search": "The learned potential PET-MAD relaxed 112 starts, which were made by docking it at random sites. It then tried 96 changes to the lowest. Another learned potential relaxed 144 more starts. DFT relaxed 5 of the proposed structures.", "known_errors": ["Against 9 binding energies of H, O and small molecules on Ru, Rh and Ir, derived from measurements, the mean absolute error was 0.33 eV (29% of the mean size) in rev-vdW-DF2, 0.49 (43%) in r²SCAN+rVV10, 0.33 (29%) in optB88-vdW and 0.29 (25%) in RPBE. In rev-vdW-DF2, all of them were too strong. RPBE's error is mostly that of NH₃ and two alkanes, which it binds too weakly or not at all. In rev-vdW-DF2, 7 differences between them of over 0.2 eV (0.61 on average) were 25% off, and 100% had the right sign. So rev-vdW-DF2 missed our pass mark (0.2 eV and 25%, with differences under 50% off and 85% right in sign). Trends between faces are barely tested. No measured case had a halogen, a precursor or a large ligand, or was on Mo or a compound.", "In all 26 whole reactions that were checked against tabulated enthalpies (of metal halides, carbonyls and RuO₄), all four methods put the way from the gaseous precursor to the film too far uphill, by a mean 1.6 to 1.9 eV a molecule (47% to 57% of the mean size). Their spread doesn't show this error, and how it's shared among the steps is unknown.", "A random 75 early fragments were searched again, about three times as hard and from another seed. In rev-vdW-DF2 that found a state over 0.1 eV lower (3% of a mean formation energy) in 6 of them, by at most 0.8 eV. The larger ones among them had had about 50 to 65 starts on PET-MAD, where later ones have 112."], "first_starts_that_became_something_else_on_PET-MAD": {"ScCl2* + C2H5*": 1}, "formation_energy_eV": {"reaction": "Sc(solid) + 2 CH4(g) + 2 HCl(g) → Sc(C2H5)Cl2* + 2.5 H2(g)", "rev-vdW-DF2": -4.03, "r²SCAN+rVV10": -4.21, "optB88-vdW": -4.28, "RPBE": -2.6, "range": "1.68 eV, 44% of their mean size (0.25 eV without RPBE)", "signs": "agree"}, "in_rev-vdW-DF2": {"bonded": "Sc to 3 Al and 1 Sc; C to 1 Sc; H to 1 Sc; Cl to 1 Sc (×2)", "bonds_to_the_slab_Å": {"Sc1–Al(s)": [2.81, 2.83, 2.9], "Sc1–Sc(s)": [3.55], "C2–Sc(s)": [2.58], "H4–Sc(s)": [2.24], "Cl9–Sc(s)": [2.57], "Cl10–Sc(s)": [2.61]}, "own_bonds_Å": {"Sc1–C2": 2.27, "Sc1–C5": 2.71, "C2–C5": 1.53, "Sc1–Cl9": 2.56, "Sc1–Cl10": 2.52}, "bader_charge_e": -0.54, "bader_charges_e": {"Sc1": 1.53, "C2": -0.49, "C5": -0.01, "Cl9": -0.74, "Cl10": -0.73}, "work_function_eV": {"clean": 4.43, "with_it": 4.33}, "d_band_centre_of_the_bonded_atoms_when_clean_eV": 1.95, "largest_move_of_a_slab_atom_Å": 0.35, "wavenumbers_cm-1": "52 61 65 77 100 107 155 157 167 196 203 227 269 278 343 517 854 903 962 1135 1194 1360 1379 1406 1475 2784 2808 2867 2939 2996", "poses_and_their_eV_above_it_on_the_structures_mesh": [["Sc to 3 Al and 1 Sc; C to 1 Sc; H to 1 Sc; Cl to 1 Sc (×2)", 0.0], ["Sc to 3 Al and 1 Sc; C to 1 Sc; H to 1 Sc; Cl to 1 Sc (×2)", 0.07], ["Sc to 3 Al and 2 Sc; C to 1 Sc; Cl to 1 Sc (×2)", 0.09], ["Sc to 3 Al; Cl to 1 Sc (×2)", 0.09]], "structure_Å": "Sc1 0.00 0.00 1.88; C2 -1.78 -1.28 2.49; H3 -1.08 -2.04 2.90; H4 -2.71 -1.86 2.29; C5 -2.10 -0.23 3.57; H6 -2.91 0.44 3.24; H7 -1.24 0.43 3.83; H8 -2.39 -0.68 4.54; Cl9 0.16 2.47 2.54; Cl10 2.10 -1.20 2.58; Sc(s) -2.64 -1.55 0.08; Al(s) 0.14 -1.81 -0.29; Al(s) -1.49 1.01 -0.28; Al(s) 1.72 0.98 -0.24; Sc(s) 0.14 3.32 0.12; Sc(s) 2.94 -1.56 0.14"}, "run_times": ["a search for a fragment's poses with the learned potential PET-MAD (74 atoms): 720 s on 16 vCPUs (Intel Xeon).", "relaxations with a learned potential, and not DFT (74 atoms): 26 s on one shared H100.", "rev-vdW-DF2 relaxation of a slab, 6 runs (64 to 74 atoms): 17 to 780 s each on 16 vCPUs (AMD EPYC, Intel Xeon).", "rev-vdW-DF2 single point on a slab, with a search for lower electronic states, 3 runs (64 to 74 atoms): 14 to 886 s each on 16 vCPUs (AMD EPYC, Intel Xeon).", "r²SCAN+rVV10 single point on a slab, with a search for lower electronic states, 2 runs (64 to 74 atoms): 59 to 72 s each on 16 vCPUs (AMD EPYC).", "optB88-vdW single point on a slab, with a search for lower electronic states, 2 runs (64 to 74 atoms): 23 to 46 s each on 16 vCPUs (AMD EPYC).", "RPBE single point on a slab, with a search for lower electronic states, 2 runs (64 to 74 atoms): 12 to 34 s each on 16 vCPUs (AMD EPYC).", "rev-vdW-DF2 force constants of an adsorbate by finite differences in the DFT code, 2 runs (74 atoms): 539 to 676 s each on 16 vCPUs (Intel Xeon)."]}